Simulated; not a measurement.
{"material": "ZnO with In on 4.17% of the cation sites and compensating vacancies on 2.08% of the cation sites, stress-free", "series": ["ZnO with 2 X on cation sites and 1 cation vacancy, in a cell of 48 formula units, stress-free: the element X changes", "ZnO with 2n In on cation sites and n cation vacancies, in a cell of 48 formula units, stress-free: the number n changes"], "method": "Plane-wave PAW DFT in our DFT code, with static nuclei, in a neutral periodic cell of 48 formula units, Zn45In2O48. Structures were searched with the learned potential PET-MAD, which also proposed the steps, and relaxed on r²SCAN+rVV10's forces at the k-point (¼, ¼, ¼). Values in r²SCAN, PBEsol and LDA are each relaxed again in that functional, on its own lattice, and HSE06's are single points on the r²SCAN+rVV10 structures. Energies, gaps and charges are taken on four k-points that include Γ, after a search for lower electronic states, which also tries spin in the main method, and in the others if the gap is narrow. A gap is between the last filled and the first empty level there, a defect's included. The smooth cutoff is centred at 570 eV, or 510 eV in HSE06. The cell's size and c/a are free, and it keeps its hexagonal or cubic shape. The cations are in one fixed quasi-random arrangement. Coordinations are Hoppe's effective ones, with their weighted bond lengths. PET-MAD tried each compensating vacancy or guest anion on each site in turn, separately in each stress-free phase. The layered structure is the wurtzite's own cell, relaxed with each column's mean buckling held at zero, so it needn't be a minimum. Rock salt and zinc blende have a quasi-random arrangement of their own. Two cells' levels are lined up by the mean electrostatic potential at their O atoms. There is no vibrational, surface or interface energy.", "known_errors": ["The checks against measurements give mean differences, for r²SCAN+rVV10 unless another method is named. Our marks were set beforehand. A value's is in brackets, and changes between compositions or stresses have to be within 50% of their size, with 80% going the right way.", "The lattice constant a, against AlScN and GaScN films: 0.8% off on 13 values (mark 1%); the changes are 31% off; 9 of 9 go the right way. This met our marks.", "The ratio c/a, against AlScN, AlBN, GaScN and ZnMgO films: 0.9% off on 20 values (mark 1.5%); the changes are 33% off; 12 of 12 go the right way. This met our marks.", "The HSE06 gap, against AlScN, AlBN, AlYN and ZnMgO films: 12% off on 13 values (mark 10%); the changes are 39% off; 7 of 8 go the right way. This missed our marks.", "The dopant's share past which rock salt is lower than wurtzite, against where it first appears in films: 33% off on 4 values (mark 25%). This missed our marks. It's 49% against 35 to 40% in AlScN, 37% against 58% in ZnMgO, and 19% against 30% in AlCrN.", "Other dopants weren't checked, nor the effects of vacancies or strain.", "VASP's r²SCAN+rVV10 differs by 1% on 7 energies (of 339 meV per formula unit on average).", "In undoped crystals, on 33 energies (of 350 meV per formula unit on average), the differences from the RPA are 3% for r²SCAN+rVV10, 5% for r²SCAN, 9% for PBEsol, 6% for LDA and 4% for HSE06.", "A doped cell's stress-free phases are searched twice, the second time harder. So a lower form may remain.", "Another quasi-random arrangement of the dopants changed 36 energies between phases by 5% on average, and 27 meV per formula unit at most."], "energy_over_the_wurtzite_phase_meV_per_formula_unit": {"layered hexagonal (held flat)": {"r²SCAN+rVV10": 83.2, "r²SCAN": 93.5, "PBEsol": 97.1, "LDA": 98.5, "HSE06": 104.3, "methods_agree_on_the_sign": "yes"}, "rock salt": {"r²SCAN+rVV10": 109.1, "r²SCAN": 162.2, "PBEsol": 181.3, "LDA": 170.8, "HSE06": 218.6, "methods_agree_on_the_sign": "yes"}, "zinc blende": {"r²SCAN+rVV10": 20.0, "r²SCAN": 19.7, "PBEsol": 15.3, "LDA": 15.0, "HSE06": 23.4, "methods_agree_on_the_sign": "yes"}}, "lowest_of_these": {"r²SCAN+rVV10": "wurtzite", "r²SCAN": "wurtzite", "PBEsol": "wurtzite", "LDA": "wurtzite", "HSE06": "wurtzite"}, "changes": {"from": "ZnO, stress-free", "the layered hexagonal (held flat) phase's energy over the wurtzite phase's, in meV per formula unit": {"r²SCAN+rVV10": -24.4, "r²SCAN": -25.3, "PBEsol": -24.6, "LDA": -25.9, "HSE06": -26.9, "methods_agree_on_the_sign": "yes"}, "the rock salt phase's energy over the wurtzite phase's, in meV per formula unit": {"r²SCAN+rVV10": -42.6, "r²SCAN": -43.7, "PBEsol": -42.9, "LDA": -45.9, "HSE06": -44.8, "methods_agree_on_the_sign": "yes"}, "the zinc blende phase's energy over the wurtzite phase's, in meV per formula unit": {"r²SCAN+rVV10": 2.6, "r²SCAN": 1.7, "PBEsol": 1.3, "LDA": 1.8, "HSE06": 0.5, "methods_agree_on_the_sign": "too close to tell"}, "the wurtzite phase's gap, in eV": {"r²SCAN+rVV10": -0.27, "r²SCAN": -0.31, "PBEsol": -0.31, "LDA": -0.29, "HSE06": -0.36, "methods_agree_on_the_sign": "yes"}, "the wurtzite phase's last filled and first empty levels, in eV": {"HSE06": [0.25, -0.11]}}, "phases": {"wurtzite": {"search": "PET-MAD relaxed 91 starts, of which 91 kept this phase, and r²SCAN+rVV10 refined 17.", "r²SCAN+rVV10": {"a_A": 3.246, "c_A": 5.172, "c_over_a": 1.593, "mean_u": 0.3837, "least_and_most_buckling_of_a_column_A": [0.5, 0.64], "volume_per_cation_site_A3": 23.59, "by_element": {"Zn": {"coordination": 4.0, "bond_A": 1.967, "bader_charge_e": 1.29}, "In": {"coordination": 4.0, "bond_A": 2.065, "bader_charge_e": 1.86}, "O": {"coordination": 3.9, "bond_A": 1.97, "bader_charge_e": -1.29}}}, "r²SCAN": {"a_A": 3.256, "c_A": 5.196}, "PBEsol": {"a_A": 3.248, "c_A": 5.205}, "LDA": {"a_A": 3.207, "c_A": 5.137}, "gap_eV": {"r²SCAN+rVV10": 0.94, "r²SCAN": 0.95, "PBEsol": 0.41, "LDA": 0.52, "HSE06": 2.21}, "lowest_sites_found": [{"what": "cation vacancy", "bonded_sites": ["O", "O", "O", "O"], "nearest_dopant_A": 3.2}]}, "layered hexagonal (held flat)": {"r²SCAN+rVV10": {"a_A": 3.427, "c_A": 4.454, "c_over_a": 1.299, "mean_u": 0.5, "least_and_most_buckling_of_a_column_A": [0.0, 0.0], "volume_per_cation_site_A3": 22.66, "by_element": {"Zn": {"coordination": 4.4, "bond_A": 2.023, "bader_charge_e": 1.31}, "In": {"coordination": 4.8, "bond_A": 2.102, "bader_charge_e": 1.89}, "O": {"coordination": 4.3, "bond_A": 2.027, "bader_charge_e": -1.31}}}, "r²SCAN": {"a_A": 3.434, "c_A": 4.48}, "PBEsol": {"a_A": 3.426, "c_A": 4.493}, "LDA": {"a_A": 3.386, "c_A": 4.43}, "gap_eV": {"r²SCAN+rVV10": 1.21, "r²SCAN": 1.26, "PBEsol": 0.73, "LDA": 0.83, "HSE06": 2.51}, "last_filled_and_first_empty_levels'_shifts_from_the_wurtzite_phase_eV": {"HSE06": [-0.25, 0.05]}}, "rock salt": {"search": "PET-MAD relaxed 91 starts, of which 91 kept this phase, and r²SCAN+rVV10 refined 5.", "r²SCAN+rVV10": {"a_A": 4.268, "volume_per_cation_site_A3": 19.44, "by_element": {"In": {"coordination": 6.0, "bond_A": 2.16, "bader_charge_e": 1.93}, "Zn": {"coordination": 6.0, "bond_A": 2.128, "bader_charge_e": 1.34}, "O": {"coordination": 5.8, "bond_A": 2.129, "bader_charge_e": -1.33}}}, "r²SCAN": {"a_A": 4.282}, "PBEsol": {"a_A": 4.279}, "LDA": {"a_A": 4.228}, "gap_eV": {"r²SCAN+rVV10": 1.35, "r²SCAN": 1.34, "PBEsol": 0.65, "LDA": 0.88, "HSE06": 2.56}, "last_filled_and_first_empty_levels'_shifts_from_the_wurtzite_phase_eV": {"HSE06": [-0.11, 0.24]}, "lowest_sites_found": [{"what": "cation vacancy", "bonded_sites": ["O", "O", "O", "O", "O", "O"], "nearest_dopant_A": 3.0}]}, "zinc blende": {"search": "PET-MAD relaxed 91 starts, of which 91 kept this phase, and r²SCAN+rVV10 refined 8.", "r²SCAN+rVV10": {"a_A": 4.556, "volume_per_cation_site_A3": 23.65, "by_element": {"Zn": {"coordination": 4.0, "bond_A": 1.965, "bader_charge_e": 1.28}, "In": {"coordination": 3.9, "bond_A": 2.056, "bader_charge_e": 1.83}, "O": {"coordination": 3.9, "bond_A": 1.969, "bader_charge_e": -1.28}}}, "r²SCAN": {"a_A": 4.571}, "PBEsol": {"a_A": 4.566}, "LDA": {"a_A": 4.509}, "gap_eV": {"r²SCAN+rVV10": 0.89, "r²SCAN": 0.93, "PBEsol": 0.42, "LDA": 0.5, "HSE06": 2.14}, "last_filled_and_first_empty_levels'_shifts_from_the_wurtzite_phase_eV": {"HSE06": [-0.05, -0.12]}, "lowest_sites_found": [{"what": "cation vacancy", "bonded_sites": ["O", "O", "O", "O"], "nearest_dopant_A": 3.2}]}}, "r²SCAN+rVV10_structure_of_the_wurtzite_phase": {"cell_A": [[9.737, 0.0, 0.0], [0.0, 11.243, 0.0], [0.0, 0.0, 10.344]], "fractional_positions": {"Zn": "0.0016 0.0007 0.9973; 0.1670 0.2489 0.9975; 0.9989 0.1669 0.2483; 0.1626 0.4185 0.2508; 0.0014 0.0005 0.5025; 0.1646 0.2523 0.5028; 0.0003 0.1664 0.7502; 0.1674 0.4154 0.7518; 0.9997 0.4991 0.0008; 0.1664 0.7510 0.9974; 0.0003 0.6654 0.2526; 0.1598 0.9141 0.2407; 0.9986 0.4983 0.5030; 0.1643 0.7453 0.5033; 0.0012 0.6660 0.7515; 0.1739 0.9190 0.7522; 0.3408 0.9977 0.0230; 0.5004 0.2488 0.9974; 0.3309 0.1771 0.2404; 0.4973 0.4171 0.2505; 0.5046 0.2540 0.5028; 0.3346 0.1618 0.7518; 0.4986 0.4159 0.7523; 0.3322 0.5009 0.0035; 0.4937 0.7556 0.9935; 0.3257 0.6681 0.2516; 0.3323 0.4983 0.5000; 0.4992 0.7427 0.5096; 0.3314 0.6643 0.7506; 0.5008 0.9193 0.7440; 0.6639 0.9988 0.0038; 0.8318 0.2476 0.0028; 0.6622 0.1620 0.2483; 0.8333 0.4141 0.2515; 0.6752 0.9997 0.4975; 0.8342 0.2476 0.4986; 0.6682 0.1662 0.7500; 0.8346 0.4145 0.7527; 0.6660 0.4985 0.9983; 0.8365 0.7534 0.9957; 0.8310 0.9253 0.2498; 0.6691 0.4956 0.5064; 0.8365 0.7517 0.5059; 0.6680 0.6659 0.7566; 0.8352 0.9182 0.7502", "In": "0.3457 0.9960 0.4605; 0.6580 0.6787 0.2475", "O": "0.9988 0.0026 0.1876; 0.1609 0.2552 0.1883; 0.0024 0.1656 0.4408; 0.1649 0.4174 0.4420; 0.0043 0.9994 0.6925; 0.1687 0.2487 0.6929; 0.9991 0.1677 0.9402; 0.1666 0.4167 0.9420; 0.9961 0.5012 0.1919; 0.1611 0.7482 0.1885; 0.9981 0.6642 0.4430; 0.1597 0.9095 0.4366; 0.0005 0.4992 0.6934; 0.1666 0.7512 0.6929; 0.0000 0.6657 0.9417; 0.1730 0.9191 0.9436; 0.3215 0.0085 0.2119; 0.5012 0.2540 0.1887; 0.3349 0.1786 0.4367; 0.5016 0.4194 0.4418; 0.3345 0.0005 0.6745; 0.4997 0.2495 0.6928; 0.3335 0.1623 0.9434; 0.4982 0.4172 0.9428; 0.3302 0.4993 0.1943; 0.4826 0.7436 0.1791; 0.3325 0.6655 0.4434; 0.5203 0.9031 0.4541; 0.3331 0.4984 0.6905; 0.5005 0.7472 0.6994; 0.3297 0.6648 0.9394; 0.4970 0.9208 0.9352; 0.6749 0.0045 0.1868; 0.8316 0.2506 0.1932; 0.6660 0.1668 0.4415; 0.8335 0.4151 0.4426; 0.6705 0.0010 0.6903; 0.8348 0.2498 0.6896; 0.6666 0.1671 0.9393; 0.8330 0.4155 0.9431; 0.6669 0.4992 0.1920; 0.8397 0.7552 0.1897; 0.6702 0.6634 0.4480; 0.8401 0.9144 0.4411; 0.6672 0.4993 0.6961; 0.8335 0.7493 0.6952; 0.6669 0.6678 0.9484; 0.8346 0.9181 0.9393"}}, "run_times": ["one phase's search with PET-MAD, and its r²SCAN+rVV10 relaxations in our DFT code, 6 runs (95 atoms): 189 to 1,142 s each on 8 vCPUs (AMD EPYC, Intel Xeon).", "one route's r²SCAN+rVV10 relaxations and elastic bands in our DFT code, with starts and steps from PET-MAD (95 atoms): 524 s on 8 vCPUs (AMD EPYC).", "r²SCAN+rVV10 single points in our DFT code, with a search for lower electronic states and Bader charges (95 atoms): 883 s on 8 vCPUs (Intel Xeon).", "the phases, bands and saddle relaxed again in r²SCAN, in our DFT code, with steps from PET-MAD (95 atoms): 923 s on 8 vCPUs (Intel Xeon).", "r²SCAN single points in our DFT code, with a search for lower electronic states (95 atoms): 115 s on 8 vCPUs (AMD EPYC).", "the phases, bands and saddle relaxed again in PBEsol, in our DFT code, with steps from PET-MAD (95 atoms): 1,237 s on 8 vCPUs (Intel Xeon).", "PBEsol single points in our DFT code, with a search for lower electronic states (95 atoms): 685 s on 8 vCPUs (Intel Xeon).", "the phases, bands and saddle relaxed again in LDA, in our DFT code, with steps from PET-MAD (95 atoms): 1,102 s on 8 vCPUs (Intel Xeon).", "LDA single points in our DFT code, with a search for lower electronic states (95 atoms): 1,170 s on 8 vCPUs (Intel Xeon).", "HSE06 single points in our DFT code, with a search for lower electronic states (95 atoms): 56 s on one H100."]}